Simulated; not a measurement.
{"series": "Ge adatoms on metals' hcp (10-10) faces", "what_changes": "the substrate's metal", "about": "These values are gathered from the members' own records, and the series may have further members that aren't given here. A pair of members is compared in the methods that have both. The methods disagree on it if two put it in opposite orders, each by more than any stated margin, and it's otherwise too close to tell if one is within that margin. Signs are counted likewise. A percentage is null where the mean size is within the margin. Agreement between methods doesn't show that they're right.", "quantities": [{"quantity": "barrier for hopping, in the easiest direction, in eV", "methods_and_checks": ["Plane-wave PAW in the DFT code. Sites and paths were searched on a learned potential that was corrected to each member's first method, and were converged in every semilocal one, while any hybrid's values are single points. A barrier for hopping is the highest saddle on the lowest route that was found from the adatom's lowest site to a copy of it, less that site's energy. On flat faces, mostly of metals, r²SCAN+rVV10's barriers have a median error of 26% against 87 measurements, which misses our mark of 20%."], "members": [{"member": "Co(10-10)", "RPBE": 0.275, "r²SCAN+rVV10": 0.185}, {"member": "Ru(10-10)", "note": "Its own record lists a doubt.", "PBEsol": 0.492, "r²SCAN+rVV10": 0.537, "RPBE": 0.465}], "agreement": {"margin": 0.02, "r²SCAN+rVV10 against RPBE": {"on_each_member's_sign": {"agree": 2, "disagree": 0}, "on_each_pair's_order": {"agree": 1, "disagree": 0}, "mean_difference": -0.009, "mean_absolute_difference_as_percent_of_the_mean_size": 21.9, "mean_absolute_difference_in_changes_between_members_as_percent_of_their_mean_size": 85.3}}}, {"quantity": "barrier for hopping, in any other direction, in eV", "methods_and_checks": ["Plane-wave PAW in the DFT code. Sites and paths were searched on a learned potential that was corrected to each member's first method, and were converged in every semilocal one, while any hybrid's values are single points. A barrier for hopping is the highest saddle on the lowest route that was found from the adatom's lowest site to a copy of it, less that site's energy. On flat faces, mostly of metals, r²SCAN+rVV10's barriers have a median error of 26% against 87 measurements, which misses our mark of 20%."], "members": [{"member": "Co(10-10)", "RPBE": 0.822, "r²SCAN+rVV10": 0.921}, {"member": "Ru(10-10)", "note": "Its own record lists a doubt.", "PBEsol": 1.166, "r²SCAN+rVV10": 1.186, "RPBE": 0.985}], "agreement": {"margin": 0.02, "r²SCAN+rVV10 against RPBE": {"on_each_member's_sign": {"agree": 2, "disagree": 0}, "on_each_pair's_order": {"agree": 1, "disagree": 0}, "mean_difference": 0.15, "mean_absolute_difference_as_percent_of_the_mean_size": 16.6, "mean_absolute_difference_in_changes_between_members_as_percent_of_their_mean_size": 62.6}}}, {"quantity": "adsorption energy, in eV", "methods_and_checks": ["Plane-wave PAW in the DFT code. Sites and paths were searched on a learned potential that was corrected to each member's first method, and were converged in every semilocal one, while any hybrid's values are single points. An adsorption energy is from the clean slab and the free atom, and is negative where the atom binds. Against 26 measured adsorption energies of metal atoms, nearly all on metals, r²SCAN+rVV10's median error is 26% (0.53 eV; always guessing the measured median gives 15%), and it binds too strongly in 21. That misses our mark of 10%."], "members": [{"member": "Co(10-10)", "RPBE": -4.315, "r²SCAN+rVV10": -4.942}, {"member": "Ru(10-10)", "note": "Its own record lists a doubt.", "PBEsol": -5.973, "r²SCAN+rVV10": -5.829, "RPBE": -4.953}], "agreement": {"margin": 0.02, "all methods": {"on_each_member's_sign": {"agree": 2, "disagree": 0}, "on_each_pair's_order": {"agree": 1, "disagree": 0}}, "r²SCAN+rVV10 against RPBE": {"on_each_member's_sign": {"agree": 2, "disagree": 0}, "on_each_pair's_order": {"agree": 1, "disagree": 0}, "mean_difference": -0.751, "mean_absolute_difference_as_percent_of_the_mean_size": 16.2, "mean_absolute_difference_in_changes_between_members_as_percent_of_their_mean_size": 39.0}}}]}